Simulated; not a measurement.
{"formula": "InTeCl", "space_group": "P2_1/c", "property": "one free layer's structure and bands, and the energy to peel it off the crystal", "method": {"name": "r²SCAN+rVV10, with HSE06 for the gap that is marked so", "program": "dft", "known_error": "In our tests its exfoliation energies lay within the wide scatter of measurements for three crystals and 35% under the one measurement for a fourth, the gaps of 11 monolayers were on average a fifth narrower than tunnelling spectra give on a substrate (which itself narrows them), and the ionisation energies of three dichalcogenides were within 0.15 eV of the usual values on a substrate, so that with the narrow gaps their affinities came out 0.4 to 0.6 eV too large, while wide-gap BN's ionisation energy was 1.5 eV too small. Those tests were all without HSE06."}, "notes": ["Energies are for each Å² that the layer has in the crystal.", "X lies along the layer's a, and Y along its b.", "The layer's other figures leave out spin–orbit coupling.", "The shortest contact between the crystal's layers is Te–Cl.", "The layer was relaxed with about 14 Å of vacuum between its images, keeping its symmetry, and wasn't tested for distortions or unstable vibrations. Its cell is converged to about 0.3% by its stress, with any steps made between relaxations in fixed cells.", "The space group and the ground state are the bulk crystal's, as are the sizes of the errors in the later notes, though their warnings about the method hold for the layer too.", "The remaining notes are on the crystal's structure and ground state.", "The gap in r²SCAN+rVV10 is typically 20 to 30% too narrow, by our tests.", "With spin–orbit coupling a gap in r²SCAN+rVV10 is usually too narrow, so it needn't be nearer the real one than the gap without."], "caution": "Some of these results are doubtful; see the notes after them.", "structure": {"free_layer": {"layer_group_in_its_standard_setting": "p2_1/b11", "cell": {"a": 7.081, "b": 13.617, "gamma": 90.0}, "columns": ["element", "x", "y", "height_Å"], "atoms": [["In", 0.351, 0.0118, -1.522], ["In", 0.851, 0.4881, -1.522], ["In", 0.3519, 0.3131, -1.427], ["In", 0.8519, 0.1869, -1.427], ["In", 0.1481, 0.8131, 1.427], ["In", 0.6481, 0.6869, 1.427], ["In", 0.149, 0.5119, 1.522], ["In", 0.649, 0.9881, 1.522], ["Te", 0.2014, 0.1663, -3.042], ["Te", 0.7014, 0.3337, -3.042], ["Te", 0.2498, 0.5108, -1.252], ["Te", 0.7498, 0.9892, -1.252], ["Te", 0.2502, 0.0108, 1.252], ["Te", 0.7502, 0.4892, 1.252], ["Te", 0.2986, 0.6663, 3.042], ["Te", 0.7986, 0.8337, 3.042], ["Cl", 0.2232, 0.8818, -2.795], ["Cl", 0.7232, 0.6182, -2.795], ["Cl", 0.4629, 0.7643, -0.338], ["Cl", 0.9629, 0.7357, -0.338], ["Cl", 0.0371, 0.2643, 0.338], ["Cl", 0.5371, 0.2357, 0.338], ["Cl", 0.2768, 0.3818, 2.795], ["Cl", 0.7768, 0.1182, 2.795]], "relaxed_in": "r²SCAN+rVV10"}, "bulk_crystal": {"cell": {"a": 7.413, "b": 14.213, "c": 7.059, "beta": 93.99}, "sites": [["In", "4e", 0.1777, 0.1889, 0.3678], ["In", "4e", 0.2066, 0.0246, 0.8727], ["Te", "4e", 0.1599, -0.0017, 0.2658], ["Te", "4e", 0.3988, 0.1725, 0.7264], ["Cl", "4e", 0.0662, 0.7341, 0.475], ["Cl", "4e", 0.3896, 0.6025, 0.2665]], "relaxed_in": "r²SCAN+rVV10", "starting_structure": "a calculated one from the Materials Project"}}, "values": {"exfoliation_energy_meV_per_Å2": 21.3, "exfoliation_energy_meV_per_atom": 89, "layer_band_gap_eV": 2.36, "layer_gap_is_direct": false, "layer_least_direct_gap_eV": 2.56, "layer_valence_top_at": "Γ", "layer_conduction_bottom_at": "X", "layer_band_gap_hse06_eV": 2.83, "layer_band_gap_with_spin_orbit_eV": 2.24, "layer_ionisation_energy_eV": 6.46, "layer_electron_affinity_eV": 4.1, "layer_magnetic_order": "none", "layer_thickness_between_outermost_nuclei_Å": 6.08, "layer_strain_when_freed_percent": {"least": -4.2, "greatest": 0.3}, "layer_spacing_in_the_crystal_Å": 7.39, "shortest_contact_between_layers_Å": 3.56}, "ground_state": {"method": "r²SCAN+rVV10", "program": "dft", "energy_above_hull_meV_per_atom": 1, "magnetic_order": "none"}, "notes_on_the_results": {"notes": ["Where the edges lie is less sure than the gap, since other valleys may come close.", "In HSE06, by the DFT code, at the same positions and without spin–orbit coupling, the layer's gap is 2.83 eV, indirect by 0.20 eV. The crystal's gap in HSE06 is 2.53 eV.", "In the DFT code's r²SCAN+rVV10, the layer's gap is 2.24 eV with spin–orbit coupling and 2.36 eV without. The edges weren't searched for, so the gap with it may be narrower.", "The remaining notes are on the crystal's structure and ground state.", "The ground state's band edges weren't searched for again with spin–orbit coupling, so its gap with that may be too wide."]}, "run_times": {"this_property": ["r²SCAN+rVV10 single point, 20 runs (24 atoms): from 11 s to 25 s (both of those: 32 k-points) on 16 vCPUs (AMD EPYC), summing to 5.5 min.", "r²SCAN+rVV10 single point (24 atoms, 4 k-points, cell with vacuum): 30 s on 4 vCPUs (AMD EPYC).", "r²SCAN+rVV10 relaxation in a fixed cell, 6 runs (24 atoms, 8 k-points, cell with vacuum): from 24 s (7 steps) to 50 s (6 steps) on 16 vCPUs (AMD EPYC), summing to 3.8 min.", "r²SCAN+rVV10 single point with band energies, 4 runs (24 atoms, cell with vacuum): from 43 s (6 k-points, bands at 30 k-points) to 68 s (8 k-points, bands at 50 k-points) on 16 vCPUs (AMD EPYC), summing to 3.8 min.", "HSE06 single point with band energies, 2 runs (24 atoms): 43 s (12 k-points, bands at 3 k-points) and 55 s (4 k-points, bands at 1 k-point, cell with vacuum) on 32 vCPUs (AMD EPYC).", "r²SCAN+rVV10+SOC single point with band energies (24 atoms, 4 k-points, bands at 14 k-points, cell with vacuum): 70 s on 16 vCPUs (AMD EPYC).", "Together these used 4.7 vCPU-hours."]}}